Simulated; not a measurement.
{"formula": "Tm4O4(BO3)Cl", "space_group": "P2_1/c", "property": "point defect", "of": {"defect": "Cl vacancy"}, "method": {"name": "HSE06 supercell at one k-point, with the atoms held where r²SCAN left them after a search in PBEsol, and corrected for its size", "program": "VASP 6.6.1, with our DFT code for the band gap and the permittivities, and pydefect 0.10.1 for the correction", "known_error": "Seven anion vacancies' levels were 0.5 eV from measured ones on average."}, "notes": ["Charges from +1 to −1 were calculated, in a supercell of 104 atoms whose images lie 11.5 Å apart. There, at one mean-value k-point, away from Γ, VASP relaxed six defect structures with PBEsol, and then, with r²SCAN, the best at each charge that the defect held. A relaxation stops, often at its first step in the second functional, once it is predicted to gain under 4 meV more in the first or 8 meV in the second, and that gain is counted. One that runs out of steps may have up to 50 meV left. The size correction (after Kumagai and Oba) uses a static permittivity of 9.2 to 12.7 by axis.", "The remaining notes are on the crystal's structure and ground state.", "Tm is calculated as trivalent, with its 4f electrons held in the core, so their moment and levels are left out. Its PAW file is pslibrary's, regenerated with an added f projector that was set by agreement with VASP.", "Tm's empty 4f level may really lie below the conduction band, and narrow the gap.", "The gap in r²SCAN is usually too narrow, unless a real 4f level lies inside it."], "caution": "Some of these results are doubtful; see the notes after them.", "values": {"host_band_gap_eV": 6.53, "stable_charges": [1, 0, -1], "further_charges_may_be_stable": true, "transition_levels": [{"charges": "+1/0", "above_valence_band_eV": 4.85, "below_conduction_band_eV": 1.68}, {"charges": "0/-1", "above_valence_band_eV": 5.55, "below_conduction_band_eV": 0.98}]}, "structure": {"cell": {"a": 8.403, "b": 7.875, "c": 11.953, "beta": 118.92}, "sites": [["Tm", "4e", 0.0677, 0.1403, 0.4184], ["Tm", "4e", 0.0722, 0.6169, 0.4067], ["Tm", "4e", 0.295, 0.1239, 0.7768], ["Tm", "4e", 0.3178, 0.6147, 0.7778], ["B", "4e", 0.3701, 0.1317, 0.0859], ["O", "4e", 0.04, 0.1226, 0.5971], ["O", "4e", 0.0765, 0.6205, 0.5928], ["O", "4e", 0.1809, 0.1176, 0.2825], ["O", "4e", 0.1874, 0.6374, 0.2716], ["O", "4e", 0.2705, 0.1091, 0.9559], ["O", "4e", 0.3869, 0.2072, 0.6334], ["O", "4e", 0.4415, 0.5022, 0.6674], ["Cl", "4e", 0.3802, 0.6552, 0.0293]], "relaxed_in": "r²SCAN", "starting_structure": "a calculated one from the Materials Project"}, "ground_state": {"method": "r²SCAN", "program": "our DFT code", "energy_above_hull_meV_per_atom": 2, "magnetic_order_without_4f_moments": "none"}, "notes_on_the_results": {"notes": ["VASP then ran HSE06 on three of the defect's structures and on the perfect cell, with the atoms held. Those are the states that were stable in r²SCAN or might become so, and the hybrid hasn't tested any other charge. The valence-band top is the perfect cell's highest level, moved by r²SCAN's step from its k-point to the true top, and the gap of 6.5 eV is HSE06's by our DFT code. The 4f electrons of Tm are held in the core, so any band edge, level or trapping that they would bring is left out.", "As the Fermi level rises through the gap, the defect's charge goes from +1 to 0, then −1. (+1/0) lies 4.85 eV above the valence-band top and 1.68 eV below the conduction-band bottom. (0/−1) lies 5.55 eV above the valence-band top and 0.98 eV below the conduction-band bottom.", "Counting from the valence-band top, the study from r²SCAN's energies, in the same gap, has (+1/0) at 4.78 eV; (0/−1) at 5.51 eV.", "At a charge of +1, its 5 nearest Tm (at first 2.81 to 3.27 Å away) move about 0.1 Å outwards, and its 9 nearest O (at first 3.07 to 3.42 Å away) move by up to 0.5 Å inwards. At a charge of 0, with one unpaired electron and 55% of the atoms' spin on two Tm, its 5 nearest Tm (at first 2.81 to 3.27 Å away) move by under 0.05 Å on average, and its 9 nearest O (at first 3.07 to 3.42 Å away) move by up to 0.2 Å inwards. At a charge of −1, its 5 nearest Tm (at first 2.81 to 3.27 Å away) move about 0.1 Å inwards, and its 9 nearest O (at first 3.07 to 3.42 Å away) move about 0.05 Å outwards.", "The study in r²SCAN has these doubts, which the hybrid hasn't tested. With the Fermi level at the valence-band top, O on Cl's site and a distant vacancy of O together cost 1.6 eV less, so there this vacancy may turn into such a pair.", "HSE06 often makes so wide a gap too narrow, by a few tenths of an eV or, in the widest, by over 2 eV, so levels may lie further from one edge or both than is given, and one just inside the true gap may be missed."]}, "run_times": {"this_property": ["Our DFT code, r²SCAN single point (52 atoms, 18 k-points): 16 s on 16 vCPUs (AMD EPYC).", "Our DFT code, HSE06 single point with band energies (52 atoms, 12 k-points, bands at 1 k-point): 3.5 min on 32 vCPUs (AMD EPYC).", "Our DFT code, r²SCAN single point with band energies (52 atoms, 30 k-points, bands at 4 k-points): 17 s on 16 vCPUs (AMD EPYC).", "Our DFT code, r²SCAN DFPT Γ-point phonons, permittivity and Born charges with their ground state (52 atoms, 18 k-points, 32-point k-mesh for the field's response in a reduced basis): 62 min on 16 vCPUs (AMD EPYC).", "pydefect, finite-size charge corrections, 7 runs: 2 to 3 s each on 4 vCPUs, summing to 15 s.", "Its runs, timed or not, include those on the perfect crystal, and the semilocal search for the defect's structures."]}}